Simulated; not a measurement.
{"formula": "ZnNi4O5", "space_group": "Immm", "property": "altermagnetism and spin splitting", "method": {"name": "r²SCAN+U (U = 2.4 eV on Ni)", "program": "dft", "known_error": "Its classing of a given order agreed with a second analysis for all 137 antiferromagnets in our tests, so it is as sure as the calculated order and structure."}, "notes": ["These values belong to the calculated collinear order, which may well not be the real one, and another order would have others.", "The remaining notes are on the crystal's structure and ground state.", "In our tests on oxides of divalent Mn or Ni, the gap in r²SCAN with a U was mostly too narrow, by up to 1.8 eV.", "r²SCAN+U can choose the wrong magnetic order, or give one to a crystal that really has none."], "values": {"is_altermagnet": false, "largest_spin_moment_within_a_sphere_μB": 1.67}, "structure": {"cell": {"a": 2.974, "b": 4.195, "c": 14.848}, "sites": [["Zn", "2a", 0, 0, 0], ["Ni", "4i", 0, 0, 0.2008], ["Ni", "4i", 0, 0, 0.3994], ["O", "2d", 0.5, 0, 0.5], ["O", "4j", 0.5, 0, 0.102], ["O", "4j", 0.5, 0, 0.3003]], "relaxed_in": "r²SCAN+U (U = 2.4 eV on Ni)", "starting_structure": "a calculated one from the Materials Project"}, "ground_state": {"method": "r²SCAN+U", "program": "dft", "energy_above_hull_meV_per_atom": 24, "magnetic_order": "antiferromagnetic"}, "notes_on_the_results": {"notes": ["In the calculated order, spins are opposed in all of the Ni1–Ni2 pairs at 2.95 Å and in half of the Ni1–Ni1 pairs at 2.96 Å. An element's sites are numbered as they come in the structure. The real crystal's pattern can be another.", "It isn't an altermagnet, since a translation takes one spin's atoms to the other's, which makes the two spins' bands the same at every k-point. None of the orders that were searched is one."]}}